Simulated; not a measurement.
{"property": "energy of a planar fault", "host": "CdTe", "host_structure": "zinc-blende", "fault": "antiphase boundary on (1 1 0)", "series": ["The antiphase boundary on (1 1 0) in zinc-blende crystals", "Planar faults in zinc-blende CdTe"], "definition": "The energy is the excess over the perfect crystal, for each unit of the fault's area. The two elements change places across the boundary, so that as built like atoms bond, as many of each. As it relaxed, its two sides moved 0.9 Å sideways from the ideal structure's.", "method": "r²SCAN, with plane waves and PAW, in a periodic cell of 52 atoms with no vacuum, and two boundaries in its 61 Å. The learned potential PET-MAD relaxed 4 shaken starts, and 4 in cells doubled in the plane. r²SCAN relaxed the ideal structure, the potential's lowest, the form that it took with added electrons and a shake of the best, with the atoms and the cell's third vector free. No atom was added or removed. The plane waves faded out smoothly about a cutoff of 390 eV, with Gaussian smearing of 0.01 eV, and energies are taken to zero width. It was relaxed on 6×4×1 k-points, and its energy is on 10×7×1. The DFT code's search for lower electronic states ran on each final structure, and included magnetic ones. HSE06, PBEsol and LDA repeated it as single points on r²SCAN's structures, at 300, 300 and 300 eV. The structures were scaled by 0.990 for PBEsol and 0.977 for LDA, which brings the pure host to that functional's own volume. HSE06 took the coarser mesh, and its energies add r²SCAN's change from that to the finer one. TASK gave band edges alone. There is no spin–orbit coupling, and no vibration or temperature. Neighbours are listed out to 3.46 Å, or to 1.22 times the nearest one's distance if that is more.", "known_errors": "Boundaries of this sort haven't been checked against measurements. Cells half as long again moved 14 faults' energies by 1.2 mJ/m² (0.5%) on average, and at most by 9 (2.5%). A search with about three times the starts changed none of 19 boundaries drawn at random.", "fault_energy_mJ_per_m2": {"r2SCAN": 977, "HSE06": 1001, "PBEsol": 891, "LDA": 923}, "agreement": "The methods agree on the sign. They span 110, or 12% of their mean size.", "band_edges": {"about": "These are one-electron levels of the repeated cell, with no exciton. Each shift is from the perfect crystal's edge, aligned by the atoms' potentials midway between faults, and a narrowing over the gap means that the bands overlap. r²SCAN looked for the edges at the crystal's valleys and along lines of the plane's zone, and the other functionals took its best k-points, which are in the cell's first two reciprocal vectors. A share is a level's within 4 Å of a fault's middle, where 31% of the atoms lie. A level that the fault binds weakly or repels depends on the faults' spacing. A shift away from the gap comes from the repetition, and a lone fault has none. Against 12 measured falls of an exciton's energy at stacking faults, HSE06's narrowing had a median error of 23% (0.03 eV). It was within 15% for six of seven faults in 4H-SiC and 78% too large for the (4,1) fault, and 31 to 52% too small in GaN, ZnO and GaAs. Other boundaries' levels weren't checked. Cells half as long again moved five narrowings by 0.02 eV (14%) on average, and more than doubled 3C-SiC's, which is polar.", "HSE06": {"perfect_gap_eV": 1.512, "narrowing_eV": 0.677, "last_filled_level": {"shift_eV": 0.525, "share_near_a_fault": 0.75, "k_in_the_plane": [0.125, 0.0]}, "first_empty_level": {"shift_eV": -0.152, "share_near_a_fault": 0.43, "k_in_the_plane": [0.0, 0.0]}}, "r2SCAN": {"perfect_gap_eV": 1.173, "narrowing_eV": 0.652, "last_filled_level": {"shift_eV": 0.479, "share_near_a_fault": 0.73, "k_in_the_plane": [0.125, 0.0]}, "first_empty_level": {"shift_eV": -0.173, "share_near_a_fault": 0.46, "k_in_the_plane": [0.0, 0.0]}}, "TASK": {"perfect_gap_eV": 1.985, "narrowing_eV": 0.95, "last_filled_level": {"shift_eV": 0.6, "share_near_a_fault": 0.78, "k_in_the_plane": [0.125, 0.0]}, "first_empty_level": {"shift_eV": -0.35, "share_near_a_fault": 0.65, "k_in_the_plane": [0.0, 0.0]}}, "agreement_on_the_narrowing": "The methods agree on the sign. They span 0.298, or 39% of their mean size."}, "at_the_fault_r2SCAN": {"energy_for_each_cell_of_the_plane_meV": 1854.9, "area_of_that_cell_ang2": 30.41, "on_the_coarser_mesh_mJ_per_m2": 977, "expansion_along_the_normal_ang": 0.142, "nearest_inequivalent_atoms": [{"element": "Te", "height_ang": -3.6, "neighbours_ang": "3 Cd at 2.822, 1 Cd at 2.888", "bader_charge_e": -0.62}, {"element": "Cd", "height_ang": -3.51, "neighbours_ang": "2 Te at 2.821, 1 Te at 2.863, 1 Te at 2.935", "bader_charge_e": 0.62}, {"element": "Te", "height_ang": -1.28, "neighbours_ang": "1 Te at 2.795, 1 Cd at 2.935, 2 Cd at 2.966", "bader_charge_e": -0.33}, {"element": "Cd", "height_ang": -0.99, "neighbours_ang": "1 Cd at 2.651, 1 Te at 2.888, 2 Te at 2.966", "bader_charge_e": 0.34}]}, "starts_on_the_coarser_mesh_r2SCAN": [{"start": "the ideal structure", "atoms": 52, "energy_mJ_per_m2": 977, "sideways_move_from_the_ideal_ang": 0.88, "ended": "as the one given"}, {"start": "the potential's lowest", "atoms": 52, "energy_mJ_per_m2": 977, "sideways_move_from_the_ideal_ang": 0.87}, {"start": "the form that it took with added electrons", "atoms": 52, "energy_mJ_per_m2": 977, "sideways_move_from_the_ideal_ang": 0.88}, {"start": "a shake of the best", "atoms": 52, "energy_mJ_per_m2": 977, "sideways_move_from_the_ideal_ang": 0.88}], "perfect_crystal_r2SCAN": {"space_group": "F-43m (216)", "unstrained_cell_to_which_the_indices_refer": {"a_ang": 6.558, "b_ang": 6.558, "c_ang": 6.558, "alpha": 90.0, "beta": 90.0, "gamma": 90.0}, "bulk_modulus_at_fixed_shape_and_sites_GPa": 40, "unstrained_gap_eV": 1.17, "atoms": [{"element": "Cd", "neighbours_ang": "4 Te at 2.839", "bader_charge_e": 0.62}, {"element": "Te", "neighbours_ang": "4 Cd at 2.839", "bader_charge_e": -0.62}]}, "structure_r2SCAN": {"space_group": "Pmma (51)", "cell_ang": [[4.637, 0.0, 0.0], [0.0, 6.558, 0.0], [0.0, 0.0, 60.564]], "atoms_ang": ["Cd 2.318 3.710 1.021", "Te 0.000 5.349 1.004", "Cd 0.000 0.440 3.309", "Te 2.318 2.079 3.349", "Cd 2.318 3.708 5.687", "Te 0.000 5.347 5.617", "Cd 0.000 0.444 7.908", "Te 2.318 2.082 8.021", "Cd 2.318 3.789 10.320", "Te 0.000 5.393 10.229", "Cd 0.000 0.062 12.844", "Te 2.318 1.889 12.558", "Te 2.318 3.029 15.110", "Cd 0.000 4.856 14.824", "Te 0.000 -0.475 17.439", "Cd 2.318 1.130 17.348", "Te 2.318 2.837 19.647", "Cd 0.000 4.475 19.760", "Te 0.000 -0.429 22.051", "Cd 2.318 1.210 21.981", "Te 2.318 2.840 24.319", "Cd 0.000 4.479 24.359", "Te 0.000 -0.431 26.664", "Cd 2.318 1.209 26.647", "Te 2.318 2.841 28.975", "Cd 0.000 4.480 28.975", "Te 0.000 -0.431 31.286", "Cd 2.318 1.209 31.303", "Te 2.318 2.840 33.630", "Cd 0.000 4.479 33.591", "Te 0.000 -0.429 35.899", "Cd 2.318 1.210 35.968", "Te 2.318 2.837 38.303", "Cd 0.000 4.475 38.190", "Te 0.000 -0.475 40.511", "Cd 2.318 1.130 40.602", "Te 2.318 3.029 42.840", "Cd 0.000 4.856 43.126", "Cd 0.000 0.062 45.106", "Te 2.318 1.889 45.392", "Cd 2.318 3.789 47.630", "Te 0.000 5.393 47.721", "Cd 0.000 0.444 50.042", "Te 2.318 2.082 49.929", "Cd 2.318 3.708 52.263", "Te 0.000 5.347 52.332", "Cd 0.000 0.440 54.641", "Te 2.318 2.079 54.601", "Cd 2.318 3.710 56.928", "Te 0.000 5.349 56.946", "Cd 0.000 0.438 59.257", "Te 2.318 2.077 59.257"]}, "notes_on_the_results": {"doubts": ["This boundary is only metastable. In the neutral, unstrained crystal its r²SCAN energy exceeds that of two free faces on its plane."]}, "run_times": ["r²SCAN relaxation of the perfect crystal, in the DFT code (2 atoms): 9 s on 8 vCPUs (AMD EPYC).", "a search of a boundary's structures on the learned potential PET-MAD (52 atoms): 56 s on 16 vCPUs (AMD EPYC).", "r²SCAN relaxation of a fault, with single points of it and of the perfect crystal, in the DFT code, 2 runs (52 atoms): 870 to 941 s each on 16 vCPUs (AMD EPYC).", "r²SCAN relaxation of a fault under its strain or carriers, with single points of it and of the perfect crystal, in the DFT code, in which at least one calculation stopped for want of memory (52 atoms): 5,716 s on 32 vCPUs (Intel Xeon).", "HSE06 single points on r²SCAN's structures, in the DFT code (52 atoms): 2,259 s on 16 vCPUs (AMD EPYC 9755).", "PBEsol search for the perfect crystal's volume, in the DFT code (2 atoms): 4 s on 8 vCPUs (AMD EPYC).", "PBEsol single points on r²SCAN's structures, in the DFT code (52 atoms): 252 s on 16 vCPUs (Intel Xeon 6975P-C).", "LDA search for the perfect crystal's volume, in the DFT code (2 atoms): 3 s on 8 vCPUs (AMD EPYC).", "LDA single points on r²SCAN's structures, in the DFT code (52 atoms): 420 s on 16 vCPUs (Intel Xeon 6975P-C).", "TASK single points on r²SCAN's structures, in the DFT code (52 atoms): 24 s on one H100."]}